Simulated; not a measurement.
{"formula": "La2CuFeO6", "space_group": "P2_1/c", "property": "a calculation that gave no result", "of": {"calculation": "magnetocrystalline anisotropy", "settings": {"functional": "r2SCAN", "self-consistent": false}}, "method": {"name": "magnetocrystalline anisotropy, for the crystal as relaxed in r²SCAN+U (U = 3 eV on Cu and 2.5 eV on Fe)", "program": "dft"}, "notes": ["The remaining notes are on the crystal's structure and ground state.", "In our tests on ten oxides and oxychlorides of divalent Cu, the gap in r²SCAN with a U missed measured ones by 0.4 eV on average, and was from 1.0 too narrow to 0.4 too wide.", "r²SCAN+U can choose the wrong magnetic order, or give one to a crystal that really has none.", "Where Cu is beyond divalent, the gap and the moments can be false: r²SCAN with a U gave both to LaCuO₃, whose films are paramagnetic metals (Wang et al., arXiv:2504.07369, 2025)."], "structure": {"cell": {"a": 5.531, "b": 5.507, "c": 9.55, "beta": 125.39}, "sites": [["La", "4e", 0.255, 0.0249, 0.7497], ["Cu", "2a", 0, 0, 0], ["Fe", "2d", 0.5, 0, 0.5], ["O", "4e", 0.1824, 0.0096, 0.2515], ["O", "4e", 0.2629, 0.7223, 0.0368], ["O", "4e", 0.3148, 0.2249, 0.0371]], "relaxed_in": "r²SCAN+U (U = 3 eV on Cu and 2.5 eV on Fe)", "starting_structure": "a guess, made by putting other elements into another crystal's structure, and relaxing or resizing it with learned potentials"}, "ground_state": {"method": "r²SCAN+U", "program": "dft", "energy_above_hull_meV_per_atom": 0, "magnetic_order": "ferrimagnetic"}, "notes_on_the_results": {"notes": ["The anisotropy is not settled, since the spins' response to spin–orbit coupling comes out unstable. An unstable response may be the method's fault, or the calculated collinear order may be no minimum."]}, "run_times": {"this_calculation": ["r²SCAN single point with force-theorem magnetic anisotropy, stopped by an error, 3 runs (20 atoms, 64 k-points, spin-polarised): 49 s to 1.8 min each on 16 vCPUs (AMD EPYC), summing to 3.8 min."]}}